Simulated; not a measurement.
{"series": "Adatoms on Mo(110) with Pd in a quarter of its top layer", "what_changes": "the adatom", "about": "These values are gathered from the members' own records, and the series may have further members that aren't given here. A pair of members is compared in the methods that have both. The methods disagree on it if two put it in opposite orders, each by more than any stated margin, and it's otherwise too close to tell if one is within that margin. Signs are counted likewise. A percentage is null where the mean size is within the margin. Agreement between methods doesn't show that they're right.", "quantities": [{"quantity": "barrier for hopping, in the easiest direction, in eV", "methods_and_checks": ["Plane-wave PAW in the DFT code. Sites and paths were searched on a learned potential that was corrected to each member's first method, and were converged in every semilocal one, while any hybrid's values are single points. A barrier for hopping is the highest saddle on the lowest route that was found from the adatom's lowest site to a copy of it, less that site's energy. On flat faces, mostly of metals, r²SCAN+rVV10's barriers have a median error of 26% against 87 measurements, which misses our mark of 20%. No strained, capped, alloyed or partly covered metal was among them."], "members": [{"member": "Co", "note": "Its own record lists a doubt.", "r²SCAN+rVV10": 0.595, "PBEsol": 0.896, "RPBE": 0.813}, {"member": "Cu", "r²SCAN+rVV10": 0.437, "PBEsol": 0.444, "RPBE": 0.384}, {"member": "Mo", "r²SCAN+rVV10": 1.152, "PBEsol": 1.199, "RPBE": 1.201}, {"member": "Ru", "r²SCAN+rVV10": 1.249, "PBEsol": 1.242, "RPBE": 1.216}, {"member": "W", "r²SCAN+rVV10": 1.289, "PBEsol": 1.315, "RPBE": 1.346}], "agreement": {"margin": 0.02, "all methods": {"on_each_member's_sign": {"agree": 5, "disagree": 0}, "on_each_pair's_order": {"agree": 9, "disagree": 0, "too_close_to_tell": 1}}, "PBEsol against r²SCAN+rVV10": {"on_each_member's_sign": {"agree": 5, "disagree": 0}, "on_each_pair's_order": {"agree": 10, "disagree": 0}, "mean_difference": 0.0748, "mean_absolute_difference_as_percent_of_the_mean_size": 8.2, "mean_absolute_difference_in_changes_between_members_as_percent_of_their_mean_size": 27.8}, "RPBE against r²SCAN+rVV10": {"on_each_member's_sign": {"agree": 5, "disagree": 0}, "on_each_pair's_order": {"agree": 9, "disagree": 0, "too_close_to_tell": 1}, "mean_difference": 0.0476, "mean_absolute_difference_as_percent_of_the_mean_size": 8.7, "mean_absolute_difference_in_changes_between_members_as_percent_of_their_mean_size": 26.8}}}, {"quantity": "barrier for exchange with a surface atom, in eV", "methods_and_checks": ["Plane-wave PAW in the DFT code. Sites and paths were searched on a learned potential that was corrected to each member's first method, and were converged in every semilocal one, while any hybrid's values are single points. In an exchange the adatom takes a surface atom's place, and that atom becomes the adatom. On flat faces, mostly of metals, r²SCAN+rVV10's barriers have a median error of 26% against 87 measurements, which misses our mark of 20%. No strained, capped, alloyed or partly covered metal was among them."], "members": [{"member": "Co", "note": "Its own record lists a doubt.", "r²SCAN+rVV10": 0.733, "PBEsol": 0.776, "RPBE": 0.65}, {"member": "Cu", "r²SCAN+rVV10": 0.729, "PBEsol": 0.755, "RPBE": 0.577}, {"member": "Mo", "r²SCAN+rVV10": 1.053, "PBEsol": 1.006, "RPBE": 0.909}, {"member": "Ru", "r²SCAN+rVV10": 0.924, "PBEsol": 0.891, "RPBE": 0.76}, {"member": "W", "r²SCAN+rVV10": 0.95, "PBEsol": 0.925, "RPBE": 0.838}], "agreement": {"margin": 0.02, "all methods": {"on_each_member's_sign": {"agree": 5, "disagree": 0}, "on_each_pair's_order": {"agree": 9, "disagree": 0, "too_close_to_tell": 1}}, "PBEsol against r²SCAN+rVV10": {"on_each_member's_sign": {"agree": 5, "disagree": 0}, "on_each_pair's_order": {"agree": 9, "disagree": 0, "too_close_to_tell": 1}, "mean_difference": -0.0072, "mean_absolute_difference_as_percent_of_the_mean_size": 4.0, "mean_absolute_difference_in_changes_between_members_as_percent_of_their_mean_size": 27.6}, "RPBE against r²SCAN+rVV10": {"on_each_member's_sign": {"agree": 5, "disagree": 0}, "on_each_pair's_order": {"agree": 9, "disagree": 0, "too_close_to_tell": 1}, "mean_difference": -0.131, "mean_absolute_difference_as_percent_of_the_mean_size": 14.9, "mean_absolute_difference_in_changes_between_members_as_percent_of_their_mean_size": 23.4}}}, {"quantity": "adsorption energy, in eV", "methods_and_checks": ["Plane-wave PAW in the DFT code. Sites and paths were searched on a learned potential that was corrected to each member's first method, and were converged in every semilocal one, while any hybrid's values are single points. An adsorption energy is from the clean slab and the free atom, and is negative where the atom binds. Against 26 measured adsorption energies of metal atoms, nearly all on metals, r²SCAN+rVV10's median error is 26% (0.53 eV; always guessing the measured median gives 15%), and it binds too strongly in 21. That misses our mark of 10%."], "members": [{"member": "Co", "note": "Its own record lists a doubt.", "r²SCAN+rVV10": -4.169, "PBEsol": -5.121, "RPBE": -3.856}, {"member": "Cu", "r²SCAN+rVV10": -3.739, "PBEsol": -3.714, "RPBE": -2.892}, {"member": "Mo", "r²SCAN+rVV10": -4.821, "PBEsol": -5.927, "RPBE": -4.658}, {"member": "Ru", "r²SCAN+rVV10": -6.08, "PBEsol": -7.059, "RPBE": -5.615}, {"member": "W", "r²SCAN+rVV10": -6.409, "PBEsol": -7.301, "RPBE": -6.015}], "agreement": {"margin": 0.02, "all methods": {"on_each_member's_sign": {"agree": 5, "disagree": 0}, "on_each_pair's_order": {"agree": 10, "disagree": 0}}, "PBEsol against r²SCAN+rVV10": {"on_each_member's_sign": {"agree": 5, "disagree": 0}, "on_each_pair's_order": {"agree": 10, "disagree": 0}, "mean_difference": -0.781, "mean_absolute_difference_as_percent_of_the_mean_size": 15.7, "mean_absolute_difference_in_changes_between_members_as_percent_of_their_mean_size": 32.4}, "RPBE against r²SCAN+rVV10": {"on_each_member's_sign": {"agree": 5, "disagree": 0}, "on_each_pair's_order": {"agree": 10, "disagree": 0}, "mean_difference": 0.436, "mean_absolute_difference_as_percent_of_the_mean_size": 8.7, "mean_absolute_difference_in_changes_between_members_as_percent_of_their_mean_size": 21.0}}}]}